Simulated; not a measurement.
{"series": "Sb on Mo's site in different crystals", "what_changes": "the host, in order of its band gap", "about": "These values are gathered from the members' own records, and the series may have further members that aren't given here. A pair of members is compared in the methods that have both. The methods disagree on it if two put it in opposite orders, each by more than any stated margin, and it's otherwise too close to tell if one is within that margin. Signs are counted likewise. A percentage is null where the mean size is within the margin. Agreement between methods doesn't show that they're right.", "quantities": [{"quantity": "the donor level, at which it stops being positive, in eV below the conduction-band bottom", "methods_and_checks": ["Each member is one guest atom in a supercell at one k-point, corrected for the cell's size, and usually by a larger cell in r²SCAN, which in narrow gaps has four. With VASP its structures were searched for in PBEsol and relaxed in r²SCAN, with rVV10 where that is named. The hybrids HSE06 and DD-RSH-CAM, in our DFT code, start mainly from those and from each other's, and r²SCAN's levels are set against HSE06's band edges, so the three aren't independent. Spin–orbit coupling is left out. Where an element has several sites, members may be on different ones. A value that isn't settled is left out, and the members' own records have further doubts. On 104 measured levels r²SCAN was 14% of the gap off on average, which passed our mark. It missed on 3d metals on a site and in Ge. On 105 measured levels HSE06 was 13% of the gap off on average, which passed our mark. It missed on 3d metals on a site, on interstitials and in Ge. On 98 measured levels DD-RSH-CAM was 16% of the gap off on average, which passed our mark. It missed on 3d metals on a site, on interstitials, in Ge, on single acceptors, on interstitial hydrogen and on 3d metals. The tests of the method as it's run here weren't blind: the calculation, and our rules for which values count, were refined after results on those cases had been seen, though nothing was fitted to them. In earlier blind tests against measurement, all three passed our mark on hydrogen and missed it on single donors, and r²SCAN passed it on 3d metals and missed it on single acceptors. A level in the gap is never negative, so the tally of signs says nothing here."], "members": [{"member": "MoTe2 (P6_3/mmc)", "r²SCAN+rVV10": 0.84, "HSE06": 0.94, "DD-RSH-CAM": 0.89}, {"member": "MoSe2 (P6_3/mmc)", "r²SCAN+rVV10": 1.29, "HSE06": 1.35, "DD-RSH-CAM": 1.32}, {"member": "MoS2 (P6_3/mmc)", "note": "None was found in each method."}, {"member": "MoS2 (R3m)", "note": "None was found in each method."}], "agreement": {"margin": 0.05, "all methods": {"on_each_member's_sign": {"agree": 2, "disagree": 0}, "on_each_pair's_order": {"agree": 1, "disagree": 0}}, "HSE06 against r²SCAN+rVV10": {"on_each_member's_sign": {"agree": 2, "disagree": 0}, "on_each_pair's_order": {"agree": 1, "disagree": 0}, "mean_difference": 0.08, "mean_absolute_difference_as_percent_of_the_mean_size": 7.5, "mean_absolute_difference_in_changes_between_members_as_percent_of_their_mean_size": 8.9}, "DD-RSH-CAM against r²SCAN+rVV10": {"on_each_member's_sign": {"agree": 2, "disagree": 0}, "on_each_pair's_order": {"agree": 1, "disagree": 0}, "mean_difference": 0.04, "mean_absolute_difference_as_percent_of_the_mean_size": 3.8, "mean_absolute_difference_in_changes_between_members_as_percent_of_their_mean_size": 4.4}}}, {"quantity": "the acceptor level, at which it turns negative, in eV above the valence-band top", "methods_and_checks": ["Each member is one guest atom in a supercell at one k-point, corrected for the cell's size, and usually by a larger cell in r²SCAN, which in narrow gaps has four. With VASP its structures were searched for in PBEsol and relaxed in r²SCAN, with rVV10 where that is named. The hybrids HSE06 and DD-RSH-CAM, in our DFT code, start mainly from those and from each other's, and r²SCAN's levels are set against HSE06's band edges, so the three aren't independent. Spin–orbit coupling is left out. Where an element has several sites, members may be on different ones. A value that isn't settled is left out, and the members' own records have further doubts. On 104 measured levels r²SCAN was 14% of the gap off on average, which passed our mark. It missed on 3d metals on a site and in Ge. On 105 measured levels HSE06 was 13% of the gap off on average, which passed our mark. It missed on 3d metals on a site, on interstitials and in Ge. On 98 measured levels DD-RSH-CAM was 16% of the gap off on average, which passed our mark. It missed on 3d metals on a site, on interstitials, in Ge, on single acceptors, on interstitial hydrogen and on 3d metals. The tests of the method as it's run here weren't blind: the calculation, and our rules for which values count, were refined after results on those cases had been seen, though nothing was fitted to them. In earlier blind tests against measurement, all three passed our mark on hydrogen and missed it on single donors, and r²SCAN passed it on 3d metals and missed it on single acceptors. A level in the gap is never negative, so the tally of signs says nothing here."], "members": [{"member": "MoTe2 (P6_3/mmc)", "r²SCAN+rVV10": 0.53, "HSE06": 0.47, "DD-RSH-CAM": 0.46}, {"member": "MoSe2 (P6_3/mmc)", "r²SCAN+rVV10": 0.46, "HSE06": 0.39, "DD-RSH-CAM": 0.42}, {"member": "MoS2 (P6_3/mmc)", "r²SCAN+rVV10": 0.27, "HSE06": 0.1, "DD-RSH-CAM": 0.14}, {"member": "MoS2 (R3m)", "note": "A hydrogen-like model gives it in HSE06.", "r²SCAN+rVV10": 0.23, "HSE06": 0.08, "DD-RSH-CAM": 0.11}], "agreement": {"margin": 0.05, "all methods": {"on_each_member's_sign": {"agree": 4, "disagree": 0}, "on_each_pair's_order": {"agree": 4, "disagree": 0, "too_close_to_tell": 2}}, "HSE06 against r²SCAN+rVV10": {"on_each_member's_sign": {"agree": 4, "disagree": 0}, "on_each_pair's_order": {"agree": 5, "disagree": 0, "too_close_to_tell": 1}, "mean_difference": -0.113, "mean_absolute_difference_as_percent_of_the_mean_size": 30.2, "mean_absolute_difference_in_changes_between_members_as_percent_of_their_mean_size": 37.6}, "DD-RSH-CAM against r²SCAN+rVV10": {"on_each_member's_sign": {"agree": 4, "disagree": 0}, "on_each_pair's_order": {"agree": 4, "disagree": 0, "too_close_to_tell": 2}, "mean_difference": -0.09, "mean_absolute_difference_as_percent_of_the_mean_size": 24.2, "mean_absolute_difference_in_changes_between_members_as_percent_of_their_mean_size": 29.4}}}, {"quantity": "formation energy from the elements at 0 K, with the Fermi level in mid-gap, in eV", "methods_and_checks": ["The guest comes from its element at 0 K, and any atom that it replaces returns to its own, so no compound limits their chemical potentials. The Fermi level is in the middle of HSE06's gap, and each method has its own lowest charge there. The elements have r²SCAN's structures and magnetic orders in each method, but for weak moments and moves worth under 0.05 eV, and any change that r²SCAN found in a larger supercell is added in each. Unless it's noted otherwise, the r²SCAN and rev-vdW-DF2 values are VASP's, shifted by our DFT code's difference from it on single points in r²SCAN. The HSE06 value comes from the same code and supercells as its levels, with no dispersion forces. The rev-vdW-DF2 value comes from single points in VASP on r²SCAN's structures and spins, at each charge within 0.5 eV of the lowest in r²SCAN. HSE06's and rev-vdW-DF2's formation energies haven't been checked against measurements."], "members": [{"member": "MoTe2 (P6_3/mmc)", "note": "HSE06's value rests on elemental Mo, and a hybrid is poorly suited to a metal with partly filled d bands.", "r²SCAN+rVV10": 3.42, "HSE06": 3.38, "rev-vdW-DF2": 3.05}, {"member": "MoSe2 (P6_3/mmc)", "note": "HSE06's value rests on elemental Mo, and a hybrid is poorly suited to a metal with partly filled d bands.", "r²SCAN+rVV10": 4.51, "HSE06": 4.53, "rev-vdW-DF2": 4.26}, {"member": "MoS2 (P6_3/mmc)", "note": "HSE06's value rests on elemental Mo, and a hybrid is poorly suited to a metal with partly filled d bands.", "r²SCAN+rVV10": 5.27, "HSE06": 5.29, "rev-vdW-DF2": 5.04}, {"member": "MoS2 (R3m)", "note": "HSE06's value rests on elemental Mo, and a hybrid is poorly suited to a metal with partly filled d bands.", "r²SCAN+rVV10": 5.28, "HSE06": 5.28, "rev-vdW-DF2": 5.05}], "agreement": {"margin": 0.1, "all methods": {"on_each_member's_sign": {"agree": 4, "disagree": 0}, "on_each_pair's_order": {"agree": 5, "disagree": 0, "too_close_to_tell": 1}}, "HSE06 against r²SCAN+rVV10": {"on_each_member's_sign": {"agree": 4, "disagree": 0}, "on_each_pair's_order": {"agree": 5, "disagree": 0, "too_close_to_tell": 1}, "mean_difference": 0.0, "mean_absolute_difference_as_percent_of_the_mean_size": 0.4, "mean_absolute_difference_in_changes_between_members_as_percent_of_their_mean_size": 3.2}, "rev-vdW-DF2 against r²SCAN+rVV10": {"on_each_member's_sign": {"agree": 4, "disagree": 0}, "on_each_pair's_order": {"agree": 5, "disagree": 0, "too_close_to_tell": 1}, "mean_difference": -0.27, "mean_absolute_difference_as_percent_of_the_mean_size": 5.8, "mean_absolute_difference_in_changes_between_members_as_percent_of_their_mean_size": 6.9}}}]}